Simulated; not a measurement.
{"formula": "CsTi2Cl7", "space_group": "P2_1/m", "property": "surface energy and band edges", "of": {"face": "(0 0 1)", "termination": "CsCl3, with Ti2Cl at 1.63 Å beneath it as cut"}, "method": {"name": "r²SCAN+U+rVV10 (U = 1.4 eV on Ti) on a slab, with HSE06 for the band edges that are marked so", "program": "dft", "known_error": "Magnets with a gap are untested, and on ten faces of other crystals ionisation energies were on average 0.8 eV too low in r²SCAN and 0.4 eV off in HSE06, and up to 1.7 and 1.1 too low. No slab in those tests had a U."}, "notes": ["The slab was started in the crystal's magnetic order, and no other was tried at the face.", "The band edges are the crystal's own, and leave out the face's states in the gap.", "The moments are sizes, for each element's outermost atoms, however deep those lie. Each is within a sphere whose radius is about 0.4 of its atom's shortest bond, so a change in that bond at the face changes the value by that alone.", "The cut breaks 13.6 Cs–Cl (3.62 to 3.71 Å) bonds per nm², for the two new faces together.", "In the slab's middle, the orbitals that have a U started from the crystal's own filling. Near its faces they went on from a thinner slab's, which had started from that too. The free atoms were slightly shaken. The outer ions' other fillings weren't searched, and one may lie lower.", "The slab is bare and stoichiometric. A learned potential (PET-OMat) chose its cut and starting positions, from which r²SCAN+U+rVV10 relaxed it, with its middle held. A reconstruction may have been missed.", "The remaining notes are on the crystal's structure and ground state.", "In our tests on five chlorides and bromides, the gap in r²SCAN with a U was up to 1.5 eV too narrow.", "r²SCAN+U+rVV10 can choose the wrong magnetic order, or give one to a crystal that really has none.", "A U can give moments to a compound with one d electron that really has none, as it does the metal SrVO₃, and VO₂, whose ions really pair."], "caution": "Some of these results are doubtful; see the notes after them.", "values": {"surface_energy_J_per_m2": 0.19, "ionisation_energy_eV": 5.93, "electron_affinity_eV": 4.02, "ionisation_energy_hse06_eV": 6.39, "electron_affinity_hse06_eV": 3.58, "gap_at_face_eV": 1.77, "filled_surface_states_above_valence_top_eV": 0.14, "tensile_surface_stress_averaged_over_directions_N_per_m": 0.1, "outer_atoms_move_out_from_slab_middle_A": {"Cl": 0.05, "Cs": -0.26}, "moment_within_spheres_of_topmost_atoms_μB": {"Ti": 0.79}, "their_moment_within_spheres_in_the_crystal_μB": {"Ti": 0.79}}, "structure": {"cell": {"a": 6.27, "b": 11.711, "c": 7.209, "beta": 90.96}, "sites": [["Cs", "2e", 0.0585, 0.25, 0.3627], ["Ti", "4f", 0.4054, 0.1102, 0.8546], ["Cl", "2e", 0.1062, 0.25, 0.8644], ["Cl", "2e", 0.5621, 0.25, 0.6363], ["Cl", "2e", 0.5544, 0.25, 0.0891], ["Cl", "4f", 0.2503, 0.004, 0.6264], ["Cl", "4f", 0.2647, 0.5006, 0.1132]], "relaxed_in": "r²SCAN+U+rVV10 (U = 1.4 eV on Ti)", "starting_structure": "a calculated one from the Materials Project", "slab": {"atoms": 60, "thickness_A": 21.6, "surface_cell": {"a": 6.27, "b": 11.71, "gamma": 90.0}}}, "ground_state": {"method": "r²SCAN+U+rVV10", "program": "dft", "energy_above_hull_meV_per_atom": 7, "magnetic_order": "antiferromagnetic"}, "notes_on_the_results": {"notes": ["In HSE06 the crystal and the slab may have their open shells in different states, so its band edges are less sure.", "Another cut of this face gives 0.3 J/m².", "The remaining notes are on the crystal's structure and ground state.", "The crystal lies 7 meV per atom above another structure of this formula, a measured one (COD 1540763) in space group P2/c."]}, "run_times": {"this_property": ["The learned potential PET-OMat, first guess at the structure, which DFT may not use (20 atoms): 15 s on 4 vCPUs (AMD EPYC).", "The learned potential PET-OMat, screening and relaxations of candidate slabs, 4 runs: from 53 s (at most 96 atoms, 1 face) to 3.5 min (at most 96 atoms, 12 faces) on 16 vCPUs, summing to 8.6 min.", "r²SCAN+U+rVV10 relaxation in a fixed cell, 11 runs (spin-polarised): from 33 s (20 atoms, 24 k-points, 5 steps) to 7.0 min (100 atoms, 4 k-points, cell with vacuum, 6 steps) on 16 vCPUs, summing to 28 min.", "r²SCAN+U+rVV10 single point, 15 runs (spin-polarised): from 12 s (20 atoms, 24 k-points) to 4.5 min (100 atoms, 6 k-points, cell with vacuum) on 16 vCPUs, summing to 19 min.", "r²SCAN+U+rVV10 single point with band energies, 5 runs (spin-polarised): from 28 s (20 atoms, 18 k-points, bands at 1 k-point) to 19 min (100 atoms, 6 k-points, bands at 14 k-points, cell with vacuum) on 16 vCPUs, summing to 30 min.", "HSE06 single point with band energies (20 atoms, 18 k-points, bands at 5 k-points, spin-polarised): 66 s on 32 vCPUs (Intel Xeon).", "HSE06 single point (60 atoms, 4 k-points, spin-polarised, cell with vacuum): 2.3 h on 32 vCPUs (Intel Xeon).", "HSE06 single point, 3 runs (40 atoms, 4 k-points, spin-polarised, cell with vacuum): 60 to 85 min each on 16 vCPUs (Intel Xeon), summing to 3.8 h.", "Together these used 157 vCPU-hours.", "These runs were for 4 cuts of its faces together."]}}